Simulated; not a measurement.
{"formula": "Sr2B2O5", "space_group": "P2_1/c", "property": "effective masses", "method": {"name": "r²SCAN without spin–orbit coupling or phonons, as the bare bands' conductivity masses, averaged over each edge's carriers at 300 K", "program": "The DFT code and BoltzTraP2 26.3.1"}, "notes": ["A carrier's mass is the harmonic mean over directions.", "The distance to the next band is the least at one k-point, among the states within 0.1 eV of the edge.", "Values are capped at 50 mₑ. A heavier mass is only rough, and the interpolation's noise can make it far too light.", "The remaining notes are on the crystal's structure and ground state.", "The gap in r²SCAN is typically 20 to 30% too narrow, by our tests."], "caution": "Some of these results are doubtful; see the notes after them.", "values": {"electron_mass_mₑ": 0.51, "electron_masses_by_direction_mₑ": {"at 41° from the normal to the bc plane": 0.44, "at 41° from c": 0.52, "along b": 0.59}, "electron_density_of_states_mass_mₑ": 0.51, "effective_density_of_conduction_states_at_300_K_per_cm3": 9e+18, "conduction_bottom_at": "Γ", "distance_to_the_next_conduction_band_eV": 0.66, "hole_mass_mₑ": 5.1, "hole_masses_by_direction_mₑ": {"along b": 1.9, "at 34° from c": 21, "at 34° from the normal to the bc plane": "over 50"}, "hole_density_of_states_mass_mₑ": 8.6, "effective_density_of_valence_states_at_300_K_per_cm3": 6.3e+20, "valence_top_at": "Γ", "distance_to_the_next_valence_band_eV": 0.0}, "structure": {"cell": {"a": 7.766, "b": 5.337, "c": 11.877, "beta": 92.87}, "sites": [["Sr", "4e", 0.1188, 0.0458, 0.368], ["Sr", "4e", 0.3758, 0.5884, 0.1604], ["B", "4e", 0.1601, 0.045, 0.0837], ["B", "4e", 0.3401, 0.5694, 0.4047], ["O", "4e", 0.0988, 0.5963, 0.6682], ["O", "4e", 0.1461, 0.2029, 0.5718], ["O", "4e", 0.2521, 0.6044, 0.5056], ["O", "4e", 0.3569, 0.1543, 0.8535], ["O", "4e", 0.3933, 0.7134, 0.8577]], "relaxed_in": "r²SCAN", "starting_structure": "a measured one from the Crystallography Open Database"}, "ground_state": {"method": "r²SCAN", "program": "dft", "energy_above_hull_meV_per_atom": 3, "magnetic_order": "none"}, "notes_on_the_results": {"notes": ["Holes, whose edge lies at Γ: 1.90 mₑ along b, 21.0 at 34° from c and 99 at 34° from the normal to the bc plane, with a harmonic mean of 5.14. Their density-of-states mass, with all bands and valleys, is 8.62 mₑ. At the edge's own wavevector, the next band lies 0.05 eV lower. Among the states within 0.1 eV of the edge, that vertical distance falls to zero.", "The remaining notes are on the crystal's structure and ground state.", "Learned potentials relaxed some other structures of this formula and put them higher, and DFT didn't calculate them, so one may still be lower."], "on_the_method": {"known_error": "We have no test on bands as narrow as its holes', whose masses depend strongly on the functional, and whose real carriers often hop as small polarons, while in our tests the electrons' masses of 12 semiconductors were 8% off HSE06's."}}, "run_times": {"this_property": ["r²SCAN single point with band energies, 5 runs (36 atoms, 24 k-points): from 15 s (bands at 39 k-points) to 81 s (bands at 320 k-points) on 16 vCPUs (AMD EPYC), summing to 3.9 min.", "BoltzTraP2, band interpolation and Boltzmann transport (36 atoms, 10 bands, 494 irreducible k-points): 6 s on 4 vCPUs (AMD EPYC).", "Together these used 63 vCPU-minutes."]}}